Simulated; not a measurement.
{"formula": "Mg2O(SO4)", "space_group": "C2/m", "property": "infrared spectrum", "method": {"name": "r²SCAN, from the harmonic vibrations at Γ and the Born charges", "program": "dft", "known_error": "In our tests of r²SCAN on 200 measured infrared and Raman lines of 41 crystals, half of the frequencies were within 1.6% and nine in ten within 7%, soft ones worst, but no intensity was compared with a measurement."}, "notes": ["By symmetry, the optical modes are 13Ag + 8Bg, seen in Raman spectra alone; and 10Au + 14Bu, seen in infrared spectra alone.", "Only a few kinds of bond are examined in naming a mode's motion, so it may also stretch others.", "The lines are at their harmonic, transverse frequencies. Stability away from Γ wasn't calculated. Intensities are areas, averaged over directions and for a mole of the formula as it's written. A relative one has the largest as 100, and is null where symmetry forbids the line. Brackets give the direction of the field that is absorbed. Only the main shares of the kinetic energy are given.", "The remaining notes are on the crystal's structure and ground state.", "The gap in r²SCAN is typically 20 to 30% too narrow, by our tests."], "caution": "Some of these results are doubtful; see the notes after them.", "structure": {"cell": {"a": 9.616, "b": 6.316, "c": 7.85, "beta": 122.18}, "sites": [["Mg", "4e", 0.25, 0.25, 0], ["Mg", "4i", 0.0714, 0, 0.2095], ["S", "4i", 0.3839, 0, 0.7054], ["O", "4i", 0.1578, 0, 0.0384], ["O", "4i", 0.2666, 0, 0.4891], ["O", "4i", 0.2977, 0, 0.8158], ["O", "8j", -0.0089, 0.3095, 0.7639]], "relaxed_in": "r²SCAN", "starting_structure": "a calculated one from the Open Quantum Materials Database"}, "values": {"infrared_active_lines": 24, "strongest_line_cm-1": 1230, "its_intensity_km_per_mol": 896, "total_intensity_km_per_mol": 4773, "highest_polar_longitudinal_frequency_cm-1": 1313, "lines": [{"frequency_cm-1": 32, "symmetry": "Au (∥ b)", "relative_intensity": 6, "raman_active": false, "kinetic_energy": "Mg 86%"}, {"frequency_cm-1": 110, "symmetry": "Ag", "relative_intensity": null, "raman_active": true, "kinetic_energy": "O 94%", "motion": "turns SO₄ groups"}, {"frequency_cm-1": 114, "symmetry": "Ag", "relative_intensity": null, "raman_active": true, "kinetic_energy": "O 71%, S 29%", "motion": "shifts SO₄ groups"}, {"frequency_cm-1": 129, "symmetry": "Bu (⊥ b)", "relative_intensity": 6, "raman_active": false, "kinetic_energy": "O 84%, Mg 15%", "motion": "turns SO₄ groups"}, {"frequency_cm-1": 139, "symmetry": "Au (∥ b)", "relative_intensity": 0, "raman_active": false, "kinetic_energy": "O 85%", "motion": "turns SO₄ groups"}, {"frequency_cm-1": 140, "symmetry": "Bg", "relative_intensity": null, "raman_active": true, "kinetic_energy": "O 73%, S 23%", "motion": "shifts SO₄ groups"}, {"frequency_cm-1": 166, "symmetry": "Bg", "relative_intensity": null, "raman_active": true, "kinetic_energy": "O 98%", "motion": "turns SO₄ groups"}, {"frequency_cm-1": 179, "symmetry": "Au (∥ b)", "relative_intensity": 0, "raman_active": false, "kinetic_energy": "Mg 90%"}, {"frequency_cm-1": 183, "symmetry": "Bu (⊥ b)", "relative_intensity": 22, "raman_active": false, "kinetic_energy": "Mg 51%, O 43%"}, {"frequency_cm-1": 198, "symmetry": "Bg", "relative_intensity": null, "raman_active": true, "kinetic_energy": "O 54%, Mg 42%"}, {"frequency_cm-1": 216, "symmetry": "Au (∥ b)", "relative_intensity": 8, "raman_active": false, "kinetic_energy": "O 72%, Mg 26%"}, {"frequency_cm-1": 221, "symmetry": "Bu (⊥ b)", "relative_intensity": 5, "raman_active": false, "kinetic_energy": "Mg 73%, O 21%"}, {"frequency_cm-1": 230, "symmetry": "Ag", "relative_intensity": null, "raman_active": true, "kinetic_energy": "O 64%, S 30%", "motion": "shifts SO₄ groups"}, {"frequency_cm-1": 255, "symmetry": "Bu (⊥ b)", "relative_intensity": 22, "raman_active": false, "kinetic_energy": "Mg 72%, O 23%", "motion": "stretches Mg–O"}, {"frequency_cm-1": 290, "symmetry": "Ag", "relative_intensity": null, "raman_active": true, "kinetic_energy": "Mg 69%, O 31%"}, {"frequency_cm-1": 305, "symmetry": "Au (∥ b)", "relative_intensity": 0, "raman_active": false, "kinetic_energy": "O 57%, Mg 37%"}, {"frequency_cm-1": 321, "symmetry": "Bu (⊥ b)", "relative_intensity": 2, "raman_active": false, "kinetic_energy": "Mg 65%, O 33%"}, {"frequency_cm-1": 351, "symmetry": "Bg", "relative_intensity": null, "raman_active": true, "kinetic_energy": "Mg 53%, O 43%", "motion": "stretches Mg–O"}, {"frequency_cm-1": 365, "symmetry": "Au (∥ b)", "relative_intensity": 40, "raman_active": false, "kinetic_energy": "Mg 68%, O 32%", "motion": "stretches Mg–O"}, {"frequency_cm-1": 417, "symmetry": "Ag", "relative_intensity": null, "raman_active": true, "kinetic_energy": "Mg 79%, O 20%"}, {"frequency_cm-1": 441, "symmetry": "Bg", "relative_intensity": null, "raman_active": true, "kinetic_energy": "O 100%", "motion": "bends SO₄ groups"}, {"frequency_cm-1": 442, "symmetry": "Ag", "relative_intensity": null, "raman_active": true, "kinetic_energy": "O 81%, Mg 18%", "motion": "stretches Mg–O"}, {"frequency_cm-1": 447, "symmetry": "Au (∥ b)", "relative_intensity": 0, "raman_active": false, "kinetic_energy": "O 96%", "motion": "bends SO₄ groups"}, {"frequency_cm-1": 460, "symmetry": "Bu (⊥ b)", "relative_intensity": 53, "raman_active": false, "kinetic_energy": "O 67%, Mg 32%", "motion": "stretches Mg–O"}, {"frequency_cm-1": 467, "symmetry": "Ag", "relative_intensity": null, "raman_active": true, "kinetic_energy": "O 89%", "motion": "bends SO₄ groups"}, {"frequency_cm-1": 475, "symmetry": "Bu (⊥ b)", "relative_intensity": 6, "raman_active": false, "kinetic_energy": "O 95%", "motion": "bends SO₄ groups"}, {"frequency_cm-1": 532, "symmetry": "Bu (⊥ b)", "relative_intensity": 6, "raman_active": false, "kinetic_energy": "Mg 83%, O 17%", "motion": "stretches Mg–O"}, {"frequency_cm-1": 547, "symmetry": "Bg", "relative_intensity": null, "raman_active": true, "kinetic_energy": "O 99%", "motion": "stretches Mg–O"}, {"frequency_cm-1": 605, "symmetry": "Bu (⊥ b)", "relative_intensity": 5, "raman_active": false, "kinetic_energy": "O 69%, S 26%", "motion": "bends SO₄ groups"}, {"frequency_cm-1": 617, "symmetry": "Ag", "relative_intensity": null, "raman_active": true, "kinetic_energy": "O 74%, S 19%", "motion": "bends SO₄ groups"}, {"frequency_cm-1": 626, "symmetry": "Au (∥ b)", "relative_intensity": 2, "raman_active": false, "kinetic_energy": "O 74%, S 23%", "motion": "bends SO₄ groups"}, {"frequency_cm-1": 633, "symmetry": "Bg", "relative_intensity": null, "raman_active": true, "kinetic_energy": "O 76%, S 23%", "motion": "bends SO₄ groups"}, {"frequency_cm-1": 641, "symmetry": "Bu (⊥ b)", "relative_intensity": 4, "raman_active": false, "kinetic_energy": "O 78%, S 21%", "motion": "bends SO₄ groups"}, {"frequency_cm-1": 642, "symmetry": "Ag", "relative_intensity": null, "raman_active": true, "kinetic_energy": "O 83%", "motion": "stretches Mg–O"}, {"frequency_cm-1": 660, "symmetry": "Ag", "relative_intensity": null, "raman_active": true, "kinetic_energy": "O 82%", "motion": "stretches Mg–O"}, {"frequency_cm-1": 670, "symmetry": "Bu (⊥ b)", "relative_intensity": 39, "raman_active": false, "kinetic_energy": "O 59%, Mg 40%", "motion": "stretches Mg–O"}, {"frequency_cm-1": 684, "symmetry": "Au (∥ b)", "relative_intensity": 39, "raman_active": false, "kinetic_energy": "O 58%, Mg 41%", "motion": "stretches Mg–O"}, {"frequency_cm-1": 1005, "symmetry": "Bu (⊥ b)", "relative_intensity": 6, "raman_active": false, "kinetic_energy": "O 96%", "motion": "stretches S–O symmetrically"}, {"frequency_cm-1": 1012, "symmetry": "Ag", "relative_intensity": null, "raman_active": true, "kinetic_energy": "O 96%", "motion": "stretches S–O symmetrically"}, {"frequency_cm-1": 1075, "symmetry": "Ag", "relative_intensity": null, "raman_active": true, "kinetic_energy": "O 55%, S 45%", "motion": "stretches S–O antisymmetrically"}, {"frequency_cm-1": 1086, "symmetry": "Bg", "relative_intensity": null, "raman_active": true, "kinetic_energy": "O 56%, S 44%", "motion": "stretches S–O antisymmetrically"}, {"frequency_cm-1": 1092, "symmetry": "Au (∥ b)", "relative_intensity": 85, "raman_active": false, "kinetic_energy": "O 55%, S 45%", "motion": "stretches S–O antisymmetrically"}, {"frequency_cm-1": 1098, "symmetry": "Bu (⊥ b)", "relative_intensity": 76, "raman_active": false, "kinetic_energy": "O 55%, S 45%", "motion": "stretches S–O antisymmetrically"}, {"frequency_cm-1": 1226, "symmetry": "Ag", "relative_intensity": null, "raman_active": true, "kinetic_energy": "O 59%, S 41%", "motion": "stretches S–O antisymmetrically"}, {"frequency_cm-1": 1230, "symmetry": "Bu (⊥ b)", "relative_intensity": 100, "raman_active": false, "kinetic_energy": "O 62%, S 38%", "motion": "stretches S–O antisymmetrically"}]}, "ground_state": {"method": "r²SCAN", "program": "dft", "energy_above_hull_meV_per_atom": 50, "magnetic_order": "none"}, "notes_on_the_results": {"notes": ["The second strongest line, at 1092 cm⁻¹, is 85% as strong as the strongest, so a small error could make them change places.", "The Born charges, as means over directions and each element's atoms, are 2.08 for Mg, 3.56 for S and −1.54 for O. A line's dipole needn't follow from the mean Born charges, since their principal values run from 1.61 to 2.54 for Mg and from −2.70 to −0.79 for O.", "The polar mode at 32 cm⁻¹ is so soft that a small error in the forces would move it far."]}, "run_times": {"this_property": ["r²SCAN DFPT Γ-point phonons, permittivity and Born charges with their ground state (16 atoms, 48 k-points, further k-points of its own for the field's response): 24 s on 16 vCPUs (AMD EPYC)."]}}